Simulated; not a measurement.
{"formula": "Cu3Zn2Ga8", "space_group": "P2/m", "property": "optical response and colour of a metal", "method": {"name": "r²SCAN", "program": "dft", "known_error": "In our tests on 21 metals, its reflectance near 633 nm missed the measured one by 4 percentage points in the median, but by 19 to 28 in copper, TiN and AuAl₂, and in an earlier test by 38 in VN."}, "notes": ["The spectrum is that of independent particles, without local fields or spin–orbit coupling. The free electrons' damping isn't calculated, but taken as 0.1 eV. The transitions between bands are smeared by 0.1 eV, and their lifetimes, which would smooth peaks and dips, are left out.", "A reflectance is a flat surface's at normal incidence, and the colour is that of its mirror reflection in daylight. They and ε are means over polarisations. The film is free-standing and has that mean ε, and the sunlight is AM1.5G. The sphere is far smaller than the wavelength, and a value for a range is a mean over photon energy.", "r²SCAN puts the filled d bands of Cu too high, so any transitions from them begin too low, in a true metal by some tenths of an eV.", "The lowest plasmon is taken as the first energy at which ε₁ rises through zero with an ε₂ under 2, or under 5 if that zero is sharp. The strongest peak of energy loss can lie far higher. Over 8 eV ε₁ often grazes zero, so the plasmon can be many eV wide, and another zero could have counted. Its energy hasn't been tested against measurement."], "structure": {"cell": {"a": 7.567, "b": 3.918, "c": 7.943, "beta": 117.7}, "sites": [["Cu", "1a", 0, 0, 0], ["Cu", "2n", 0.0357, 0.5, 0.7944], ["Zn", "2m", 0.4698, 0, 0.6967], ["Ga", "2m", 0.2083, 0, 0.3532], ["Ga", "2m", 0.2901, 0, 0.9024], ["Ga", "2n", 0.2003, 0.5, 0.5851], ["Ga", "2n", 0.2793, 0.5, 0.1484]], "relaxed_in": "r²SCAN", "starting_structure": "a calculated one from the Alexandria database"}, "values": {"unscreened_plasma_energy_of_free_electrons_eV": 6.82, "least_unscreened_plasma_energy_over_polarisations_eV": 6.25, "polarisation_of_plasmon_and_onset": "in the direction in which the crystal conducts best", "lowest_plasmon_eV": 14.15, "interband_onset_eV": null, "reflectance_percent": {"450 nm": 77, "550 nm": 78, "633 nm": 77, "650 nm": 77}, "permittivity_at_633_nm": {"ε1": -27, "ε2": 31}, "interband_ε2": {"0.5 eV": 157, "0.75 eV": 94, "1 eV": 65, "1.25 eV": 51, "1.5 eV": 40, "2 eV": 30, "3 eV": 11, "5 eV": 4.5}, "plasmonic_quality_−ε1/ε2_at_633_nm": 0.85, "colour_CIELAB": {"L*": 91, "a*": 0, "b*": 0, "C*": 0}, "sunlight_absorbed_by_an_opaque_piece_percent": 20, "daylight_through_a_10_nm_film_percent": 12, "width_of_hyperbolic_range_eV": 0.0, "absorption_of_a_small_sphere_in_water_um2_per_um3": {"400 to 700 nm": 7.7, "700 to 1350 nm": 2.0}, "mean_interband_ε2_from_800_to_2500_nm": 76}, "ground_state": {"method": "r²SCAN", "program": "dft", "energy_above_hull_meV_per_atom": 83, "magnetic_order": "none"}, "notes_on_the_results": {"notes": ["The free electrons' plasma energy is 6.82 eV (7.5 along b, 6.6 at 55° from a and 6.3 at 28° from c). The plasmon is given for light polarised in the direction in which the crystal conducts best. With the transitions between bands, the lowest plasmon lies at 14.15 eV, where that polarisation's ε₁ rises through zero and ε₂, with the free electrons' part, is 0.42.", "For light polarised in the direction in which the crystal conducts best, the ε₂ of the transitions between bands is already over 1 at 0.3 eV, the lowest energy that is looked at, so no onset is given. A clear window, in which it stays under 1 just above the plasmon, is looked for only where the plasmon lies under 5 eV.", "The absorption of a small sphere of it in water has no strong, clear peak between 0.5 and 5 eV, but rises to 85 μm² per μm³ by 5 eV. The sphere's plasmon needs ε₁ near −3.5 and a small ε₂."]}, "run_times": {"this_property": ["r²SCAN single point with independent-particle optics (13 atoms, 288 k-points, 72-point k-mesh for the optics, 159 bands, k·p interpolation between the k-points): 55 s on 16 vCPUs (AMD EPYC)."]}}